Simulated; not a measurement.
{"series": "A free film of a compound in the phase monoclinic (P2₁/c) with (-111) faces, 5 layers of cations thick, at +3% biaxial strain, bare", "what_changes": "the compound", "about": "These values are gathered from the members' own records, and the series may have further members that aren't given here. A pair of members is compared in the methods that have both. The methods disagree on it if two put it in opposite orders, each by more than any stated margin, and it's otherwise too close to tell if one is within that margin. Signs are counted likewise. A percentage is null where the mean size is within the margin. Agreement between methods doesn't show that they're right.", "quantities": [{"quantity": "the mean surface energy of its two faces, in J/m²", "methods_and_checks": ["Single points, in VASP unless another code is named, on r²SCAN+rVV10 structures that the learned potential PET-MAD searched, at 0 K with static nuclei. One-shot HSE06 is HSE06's energy and levels on r²SCAN+rVV10's orbitals, without self-consistency. r²SCAN+rVV10's bare surface energies, as means over Wulff shapes, against 17 measured on oxides, nearly all by calorimetry on powders: 28% off on average (our mark is 25%), and 7 are too large in size; the changes between them are 79% off (mark 50%), and 37 of 49 go the right way. This missed our marks. The measurements disagree too: monoclinic ZrO2 has 3.45 J/m² by its heat of solution (Radha et al., 2009), and 1.93 by that of adsorbing water (Drazin and Castro, 2015). r²SCAN+rVV10's shifts of the outer atoms, against 18 from diffraction on TiO2, Al2O3, MgO and ZnO: 64% off on average (our mark is 40%), and 12 are too large in size; 16 of 18 have the right sign. This missed our marks. A search with twice the effort, from another seed, found a lower form, by over 0.02 J/m², in 0 of 40 bare films that keep their phase. The largest gain was 0.00 J/m², or 0% of their mean surface energy. The records give the forms so found, but a film with no such start may have missed as much."], "members": [{"member": "HfO2", "r²SCAN+rVV10": 1.607, "r²SCAN": 1.384, "PBEsol": 1.294, "LDA": 1.502, "one-shot HSE06": 1.266}, {"member": "ZrO2", "r²SCAN+rVV10": 1.461, "r²SCAN": 1.256, "PBEsol": 1.196, "LDA": 1.398, "one-shot HSE06": 1.177}, {"member": "Hf0.5Zr0.5O2", "r²SCAN+rVV10": 1.529, "r²SCAN": 1.315, "PBEsol": 1.242, "LDA": 1.446, "one-shot HSE06": 1.218}], "agreement": {"margin": 0.02, "all methods": {"on_each_member's_sign": {"agree": 3, "disagree": 0}, "on_each_pair's_order": {"agree": 3, "disagree": 0}}, "r²SCAN against r²SCAN+rVV10": {"on_each_member's_sign": {"agree": 3, "disagree": 0}, "on_each_pair's_order": {"agree": 3, "disagree": 0}, "mean_difference": -0.214, "mean_absolute_difference_as_percent_of_the_mean_size": 14.0, "mean_absolute_difference_in_changes_between_members_as_percent_of_their_mean_size": 12.3}, "PBEsol against r²SCAN+rVV10": {"on_each_member's_sign": {"agree": 3, "disagree": 0}, "on_each_pair's_order": {"agree": 3, "disagree": 0}, "mean_difference": -0.288, "mean_absolute_difference_as_percent_of_the_mean_size": 18.8, "mean_absolute_difference_in_changes_between_members_as_percent_of_their_mean_size": 32.9}, "LDA against r²SCAN+rVV10": {"on_each_member's_sign": {"agree": 3, "disagree": 0}, "on_each_pair's_order": {"agree": 3, "disagree": 0}, "mean_difference": -0.0837, "mean_absolute_difference_as_percent_of_the_mean_size": 5.5, "mean_absolute_difference_in_changes_between_members_as_percent_of_their_mean_size": 28.8}, "one-shot HSE06 against r²SCAN+rVV10": {"on_each_member's_sign": {"agree": 3, "disagree": 0}, "on_each_pair's_order": {"agree": 3, "disagree": 0}, "mean_difference": -0.312, "mean_absolute_difference_as_percent_of_the_mean_size": 20.4, "mean_absolute_difference_in_changes_between_members_as_percent_of_their_mean_size": 39.0}}}, {"quantity": "the film's energy over the compound's usual crystal, in meV per cation", "methods_and_checks": ["Single points, in VASP unless another code is named, on r²SCAN+rVV10 structures that the learned potential PET-MAD searched, at 0 K with static nuclei. One-shot HSE06 is HSE06's energy and levels on r²SCAN+rVV10's orbitals, without self-consistency. r²SCAN+rVV10's bare surface energies, as means over Wulff shapes, against 17 measured on oxides, nearly all by calorimetry on powders: 28% off on average (our mark is 25%), and 7 are too large in size; the changes between them are 79% off (mark 50%), and 37 of 49 go the right way. This missed our marks. The measurements disagree too: monoclinic ZrO2 has 3.45 J/m² by its heat of solution (Radha et al., 2009), and 1.93 by that of adsorbing water (Drazin and Castro, 2015). r²SCAN+rVV10's shifts of the outer atoms, against 18 from diffraction on TiO2, Al2O3, MgO and ZnO: 64% off on average (our mark is 40%), and 12 are too large in size; 16 of 18 have the right sign. This missed our marks. A search with twice the effort, from another seed, found a lower form, by over 0.02 J/m², in 0 of 40 bare films that keep their phase. The largest gain was 0.00 J/m², or 0% of their mean surface energy. The records give the forms so found, but a film with no such start may have missed as much."], "members": [{"member": "HfO2", "r²SCAN+rVV10": 540.6, "r²SCAN": 462.3, "PBEsol": 446.6, "LDA": 547.9, "one-shot HSE06": 431.7}, {"member": "ZrO2", "r²SCAN+rVV10": 498.7, "r²SCAN": 426.1, "PBEsol": 430.4, "LDA": 526.4, "one-shot HSE06": 415.9}, {"member": "Hf0.5Zr0.5O2", "r²SCAN+rVV10": 518.5, "r²SCAN": 443.1, "PBEsol": 438.0, "LDA": 536.5, "one-shot HSE06": 423.2}], "agreement": {"margin": 3.0, "all methods": {"on_each_member's_sign": {"agree": 3, "disagree": 0}, "on_each_pair's_order": {"agree": 3, "disagree": 0}}, "r²SCAN against r²SCAN+rVV10": {"on_each_member's_sign": {"agree": 3, "disagree": 0}, "on_each_pair's_order": {"agree": 3, "disagree": 0}, "mean_difference": -75.4, "mean_absolute_difference_as_percent_of_the_mean_size": 14.5, "mean_absolute_difference_in_changes_between_members_as_percent_of_their_mean_size": 13.6}, "PBEsol against r²SCAN+rVV10": {"on_each_member's_sign": {"agree": 3, "disagree": 0}, "on_each_pair's_order": {"agree": 3, "disagree": 0}, "mean_difference": -80.9, "mean_absolute_difference_as_percent_of_the_mean_size": 15.6, "mean_absolute_difference_in_changes_between_members_as_percent_of_their_mean_size": 61.3}, "LDA against r²SCAN+rVV10": {"on_each_member's_sign": {"agree": 3, "disagree": 0}, "on_each_pair's_order": {"agree": 3, "disagree": 0}, "mean_difference": 17.7, "mean_absolute_difference_as_percent_of_the_mean_size": 3.4, "mean_absolute_difference_in_changes_between_members_as_percent_of_their_mean_size": 48.7}, "one-shot HSE06 against r²SCAN+rVV10": {"on_each_member's_sign": {"agree": 3, "disagree": 0}, "on_each_pair's_order": {"agree": 3, "disagree": 0}, "mean_difference": -95.7, "mean_absolute_difference_as_percent_of_the_mean_size": 18.4, "mean_absolute_difference_in_changes_between_members_as_percent_of_their_mean_size": 62.3}}}, {"quantity": "the film's gap, in eV", "methods_and_checks": ["Single points, in VASP unless another code is named, on r²SCAN+rVV10 structures that the learned potential PET-MAD searched, at 0 K with static nuclei. One-shot HSE06 is HSE06's energy and levels on r²SCAN+rVV10's orbitals, without self-consistency. The crystals' ionisation energies in HSE06, one-shot or self-consistent, against 9 from photoemission on oxides and GaN: 7% off on average (our mark is 10%), and 3 are too large in size; the changes between them are 71% off (mark 50%), and 24 of 27 go the right way. This missed our marks. A search with twice the effort, from another seed, found a lower form, by over 0.02 J/m², in 0 of 40 bare films that keep their phase. The largest gain was 0.00 J/m², or 0% of their mean surface energy. The records give the forms so found, but a film with no such start may have missed as much. One-shot gaps are wider than self-consistent ones by 10% in TiO2, 32% in CeO2, and within 5% of them in our other compounds that had both."], "members": [{"member": "HfO2", "r²SCAN+rVV10": 4.3, "one-shot HSE06": 5.51}, {"member": "ZrO2", "r²SCAN+rVV10": 3.99, "one-shot HSE06": 5.18}, {"member": "Hf0.5Zr0.5O2", "r²SCAN+rVV10": 4.05, "one-shot HSE06": 5.25}], "agreement": {"margin": 0.05, "one-shot HSE06 against r²SCAN+rVV10": {"on_each_member's_sign": {"agree": 3, "disagree": 0}, "on_each_pair's_order": {"agree": 3, "disagree": 0}, "mean_difference": 1.2, "mean_absolute_difference_as_percent_of_the_mean_size": 29.2, "mean_absolute_difference_in_changes_between_members_as_percent_of_their_mean_size": 6.5}}}, {"quantity": "the crystal's ionisation energy through the film's faces, as their mean, in eV", "methods_and_checks": ["Single points, in VASP unless another code is named, on r²SCAN+rVV10 structures that the learned potential PET-MAD searched, at 0 K with static nuclei. One-shot HSE06 is HSE06's energy and levels on r²SCAN+rVV10's orbitals, without self-consistency. The crystals' ionisation energies in HSE06, one-shot or self-consistent, against 9 from photoemission on oxides and GaN: 7% off on average (our mark is 10%), and 3 are too large in size; the changes between them are 71% off (mark 50%), and 24 of 27 go the right way. This missed our marks. A search with twice the effort, from another seed, found a lower form, by over 0.02 J/m², in 0 of 40 bare films that keep their phase. The largest gain was 0.00 J/m², or 0% of their mean surface energy. The records give the forms so found, but a film with no such start may have missed as much. One-shot gaps are wider than self-consistent ones by 10% in TiO2, 32% in CeO2, and within 5% of them in our other compounds that had both."], "members": [{"member": "HfO2", "r²SCAN+rVV10": 7.1, "one-shot HSE06": 7.83}, {"member": "ZrO2", "r²SCAN+rVV10": 7.0, "one-shot HSE06": 7.72}, {"member": "Hf0.5Zr0.5O2", "r²SCAN+rVV10": 7.03, "one-shot HSE06": 7.75}], "agreement": {"margin": 0.05, "one-shot HSE06 against r²SCAN+rVV10": {"on_each_member's_sign": {"agree": 3, "disagree": 0}, "on_each_pair's_order": {"agree": 2, "disagree": 0, "too_close_to_tell": 1}, "mean_difference": 0.723, "mean_absolute_difference_as_percent_of_the_mean_size": 10.3, "mean_absolute_difference_in_changes_between_members_as_percent_of_their_mean_size": 10.0}}}, {"quantity": "the mean surface stress, in N/m", "methods_and_checks": ["Single points, in VASP unless another code is named, on r²SCAN+rVV10 structures that the learned potential PET-MAD searched, at 0 K with static nuclei. One-shot HSE06 is HSE06's energy and levels on r²SCAN+rVV10's orbitals, without self-consistency. It hasn't been checked against measurements. A search with twice the effort, from another seed, found a lower form, by over 0.02 J/m², in 0 of 40 bare films that keep their phase. The largest gain was 0.00 J/m², or 0% of their mean surface energy. The records give the forms so found, but a film with no such start may have missed as much."], "members": [{"member": "HfO2", "r²SCAN+rVV10": 3.42}, {"member": "ZrO2", "r²SCAN+rVV10": 3.16}, {"member": "Hf0.5Zr0.5O2", "r²SCAN+rVV10": 3.28}]}]}